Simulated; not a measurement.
{"material": "Ba₀.₅Pb₀.₅TiO₃/PbSnO₃ on PbSnO₃(001)", "family": "junctions of perovskite oxides", "design": {"substrate": "PbSnO3", "face": "001", "first": "Ba0.5Pb0.5TiO3", "second": "PbSnO3"}, "junction": "Ba₀.₅Pb₀.₅TiO₃/PbSnO₃ on PbSnO₃(001)", "structure": "perovskite", "substrate": "PbSnO₃", "face": "(001)", "method": {"program": "dft", "version": "0.2.0 for most permittivities and relaxations of superlattices", "settings": "PAW at 520 eV. Each layer is relaxed in r²SCAN as a strained bulk crystal. Its band edges are those of a dielectric-dependent hybrid, which is PBE0 with its share of exact exchange set once to the inverse of the layer's electronic permittivity in r²SCAN. r²SCAN adds the shifts from a finer k-mesh and from spin–orbit coupling. The potentials at the atoms of an r²SCAN superlattice line up the two layers, whose middles are held while the interfaces relax, and the barriers are the mean of its two interfaces'."}, "check_against_measurements": {"summary": "The barrier for holes was compared with five measured junctions (Schafranek et al., 2011; Treske et al., 2015; Baniecki et al., 2017; Kim et al., 2019; Hoffmann et al., 2026), which are too few for a verdict. Two of the five are photoemission values that their authors think 0.3 and 0.4 eV too small, and two more junctions were left out since laboratories disagree. Its mean error was 0.58 eV in a value, more than the measured values' mean size of 0.34 eV, and 0.43 eV in a change between two junctions, which beats predicting no change (0.73 eV) only through one of the five. Two barriers calculated as 1.1 eV were measured as 0.16 and 0.30 eV, and one calculated as −0.54 eV as 0.15 eV. HSE06, which hadn't been chosen beforehand, did better on the same five, with 0.37 eV in a value and 0.16 eV in a change. The barrier for electrons did worse than predicting no change, with a mean error of 1.2 eV on six junctions, whose values were derived from valence offsets and gaps, or from tunnelling fits that their authors call underestimates (Kim et al., 2017 and 2019; Cho et al., 2021). Alloys and the gaps are unchecked.", "properties": {"barrier for holes": {"bar": "missed, with too few cases, an error in a change of 0.43 eV, against a bar of 0.35 and 0.73 for predicting no change, and an error in a value of 0.58 eV, against a bar of 0.17", "least_change_taken_as_resolved": "0.75 eV"}}, "failed": {"barrier for electrons": "an error in a change of 0.83 eV, against a bar of 0.13 and 0.27 for predicting no change"}}, "warnings": "An alloy is one small ordered cell, the interfaces are undoped, and the atoms don't vibrate. Whether a layer could be grown, or would relax its strain, separate or take another structure, is untested. Each bulk layer keeps a centre of inversion, so a ferroelectric is calculated unpolarised. The superlattice's free planes can polarise. In five junctions with a titanate, barring their moves in the plane changed the r²SCAN line-up by up to 0.05 eV. Relaxed in the DFT code's r²SCAN, eleven alloys' lattice constants lay from 0.1% below to 0.8% above the interpolated ones, so an alloy's strains can be out by that much. Two B cations in equal amounts are in rock-salt order, whose gap may be far from a random alloy's. The layers share an AO plane at one interface and a BO₂ plane at the other, and the barriers are the mean of the two. Those planes leave no charge even where the cations' valences differ, so any electron gas is left out.", "definitions": "The barrier for electrons is the second layer's conduction edge less the first's, and that for holes is the first's valence edge less the second's. Of the four methods, the last is the result, and the only one that the check against measurements speaks of. The substrate only sets the lattice in the plane. Strain is positive under tension, against a lattice that in an alloy is interpolated linearly between calculated ones.", "barriers_from_the_first_layer_into_the_second_eV": {"r²SCAN": {"electrons": 0.463, "holes": -0.201}, "HSE06": {"electrons": 0.212, "holes": -0.093}, "dielectric-dependent hybrid": {"electrons": 0.324, "holes": 0.018}, "that hybrid with spin–orbit coupling": {"electrons": 0.309, "holes": 0.041}}, "calculated_alignment": "between straddling and staggered, as one barrier is under 0.1 eV", "layers": [{"material": "Ba₀.₅Pb₀.₅TiO₃", "is_an_ordered_model_of_an_alloy": true, "strains_along_the_cell_vectors_in_the_plane_percent": [2.73, 2.73], "principal_strains_in_the_plane_percent": [2.73, 2.73], "strain_along_the_growth_percent": -1.88, "mean_bonds_A": {"Ti–O": 2.006}, "mean_B_O_B_angles_degrees": {"in the plane": 179.3, "across the plane": 180.0}, "electronic_permittivity_r2scan": 6.78, "share_of_exact_exchange": 0.147, "orbitals_of_the_edges_r2scan": {"valence": {"O 2p": 0.768, "Pb 6s": 0.231}, "conduction": {"Ti 3d": 0.998}}, "gap_eV": {"r²SCAN": 1.929, "HSE06": 2.758, "dielectric-dependent hybrid": 2.68, "that hybrid with spin–orbit coupling": 2.653}, "structure_before_relaxing_A": {"symbols": ["O", "O", "O", "O", "O", "O", "O", "O", "O", "O", "O", "O", "Ti", "Ti", "Ti", "Ti", "Ba", "Pb", "Ba", "Pb"], "cell": [[5.759, 0.0, 0.0], [0.0, 5.759, 0.0], [0.0, 0.0, 7.80193]], "positions": [[1.295775, 1.583725, -0.195026], [4.175275, 1.295775, 0.195026], [1.583725, 4.463225, -0.195026], [4.463225, 4.175275, 0.195026], [0.287983, 0.0, 1.950482], [2.591517, 2.8795, 1.950482], [1.295775, 1.583725, 4.09599], [4.175275, 1.295775, 3.705939], [1.583725, 4.463225, 4.09599], [4.463225, 4.175275, 3.705939], [-0.287983, 0.0, 5.851447], [3.167483, 2.8795, 5.851447], [0.0, 0.0, 0.0], [2.8795, 2.8795, 0.0], [0.0, 0.0, 3.900965], [2.8795, 2.8795, 3.900965], [2.8795, 0.0, 1.950482], [0.0, 2.8795, 1.950482], [2.8795, 0.0, 5.851447], [0.0, 2.8795, 5.851447]]}, "structure_after_relaxing_A": {"symbols": ["O", "O", "O", "O", "O", "O", "O", "O", "O", "O", "O", "O", "Ti", "Ti", "Ti", "Ti", "Ba", "Pb", "Ba", "Pb"], "cell": [[5.759, 0.0, 0.0], [0.0, 5.759, 0.0], [0.0, 0.0, 7.779558]], "positions": [[1.430519, 1.448983, 7.778975], [4.328516, 1.449017, 0.000478], [1.430484, 4.309983, 7.77908], [4.328481, 4.310017, 0.000583], [0.000582, -5.9e-05, 1.94489], [2.879172, 2.87945, 1.94489], [1.430519, 1.448983, 3.890362], [4.328516, 1.449017, 3.889301], [1.430484, 4.309983, 3.890257], [4.328481, 4.310017, 3.889196], [5.758418, 5.9e-05, 5.834669], [2.879828, 2.87955, 5.834669], [-0.0, 0.0, -0.0], [2.8795, 2.8795, 0.0], [-0.0, 0.0, 3.889779], [2.8795, 2.8795, 3.889779], [2.879261, 6.8e-05, 1.94489], [-0.001217, 2.879834, 1.94489], [2.879739, -6.8e-05, 5.834669], [0.001217, 2.879166, 5.834669]]}}, {"material": "PbSnO₃", "is_an_ordered_model_of_an_alloy": false, "strains_along_the_cell_vectors_in_the_plane_percent": [0.0, 0.0], "principal_strains_in_the_plane_percent": [0.0, 0.0], "strain_along_the_growth_percent": -0.24, "mean_bonds_A": {"Sn–O": 2.066}, "mean_B_O_B_angles_degrees": {"in the plane": 160.4, "across the plane": 159.3}, "electronic_permittivity_r2scan": 5.58, "share_of_exact_exchange": 0.179, "orbitals_of_the_edges_r2scan": {"valence": {"O 2p": 0.794, "Pb 6s": 0.194, "Pb 6p": 0.005}, "conduction": {"O 2s": 0.125, "O 2p": 0.263, "Sn 5s": 0.56, "Pb 6s": 0.045, "Pb 6p": 0.006}}, "gap_eV": {"r²SCAN": 2.191, "HSE06": 2.878, "dielectric-dependent hybrid": 3.022, "that hybrid with spin–orbit coupling": 3.003}, "structure_before_relaxing_A": {"symbols": ["O", "O", "O", "O", "O", "O", "O", "O", "O", "O", "O", "O", "Sn", "Sn", "Sn", "Sn", "Pb", "Pb", "Pb", "Pb"], "cell": [[5.759, 0.0, 0.0], [0.0, 5.759, 0.0], [0.0, 0.0, 8.144]], "positions": [[1.295775, 1.583725, -0.203611], [4.175275, 1.295775, 0.203611], [1.583725, 4.463225, -0.203611], [4.463225, 4.175275, 0.203611], [0.287934, 0.0, 2.036], [2.591566, 2.8795, 2.036], [1.295775, 1.583725, 4.275611], [4.175275, 1.295775, 3.868389], [1.583725, 4.463225, 4.275611], [4.463225, 4.175275, 3.868389], [-0.287934, 0.0, 6.108], [3.167434, 2.8795, 6.108], [0.0, 0.0, 0.0], [2.8795, 2.8795, 0.0], [0.0, 0.0, 4.072], [2.8795, 2.8795, 4.072], [2.8795, 0.0, 2.036], [0.0, 2.8795, 2.036], [2.8795, 0.0, 6.108], [0.0, 2.8795, 6.108]]}, "structure_after_relaxing_A": {"symbols": ["O", "O", "O", "O", "O", "O", "O", "O", "O", "O", "O", "O", "Sn", "Sn", "Sn", "Sn", "Pb", "Pb", "Pb", "Pb"], "cell": [[5.759, 0.0, 0.0], [0.0, 5.759, 0.0], [0.0, 0.0, 8.124748]], "positions": [[1.300225, 1.57681, 7.831419], [4.179725, 1.30269, 0.293329], [1.579275, 4.45631, 7.831419], [4.458775, 4.18219, 0.293329], [0.369822, 0.029134, 2.031187], [2.509678, 2.908634, 2.031187], [1.300225, 1.57681, 4.355703], [4.179725, 1.30269, 3.769045], [1.579275, 4.45631, 4.355703], [4.458775, 4.18219, 3.769045], [5.389178, -0.029134, 6.093561], [3.249322, 2.850366, 6.093561], [0.0, -0.0, 0.0], [2.8795, 2.8795, 0.0], [0.0, -0.0, 4.062374], [2.8795, 2.8795, 4.062374], [2.92934, -0.06949, 2.031187], [-0.04984, 2.81001, 2.031187], [2.82966, 0.06949, 6.093561], [0.04984, 2.94899, 6.093561]]}}], "superlattice": {"thicknesses_A": {"Ba₀.₅Pb₀.₅TiO₃": 21.4, "PbSnO₃": 26.4}, "atoms_held": [1, 3, 6, 8, 11, 14, 17, 20, 23, 26, 29, 31, 34, 36, 39, 42, 45, 48, 51, 53, 56, 59, 63, 66, 70, 73, 76, 79, 82, 85, 89, 92, 95, 98, 102, 105, 108, 111, 115, 118], "structure_before_relaxing_A": {"symbols": ["O", "O", "O", "O", "O", "O", "O", "O", "O", "O", "O", "O", "O", "O", "O", "O", "O", "O", "O", "O", "O", "O", "O", "O", "O", "O", "O", "O", "O", "O", "O", "O", "O", "Ti", "Ti", "Ti", "Ti", "Ti", "Ti", "Ti", "Ti", "Ti", "Ti", "Ti", "Ba", "Ba", "Ba", "Pb", "Pb", "Pb", "Ba", "Ba", "Pb", "Pb", "Pb", "O", "O", "O", "O", "O", "O", "O", "O", "O", "O", "O", "O", "O", "O", "O", "O", "O", "O", "O", "O", "O", "O", "O", "O", "O", "O", "O", "O", "O", "O", "O", "O", "O", "O", "O", "O", "O", "O", "O", "Sn", "Sn", "Sn", "Sn", "Sn", "Sn", "Sn", "Sn", "Sn", "Sn", "Sn", "Sn", "Sn", "Pb", "Pb", "Pb", "Pb", "Pb", "Pb", "Pb", "Pb", "Pb", "Pb", "Pb", "Pb", "Pb"], "cell": [[5.759, 0.0, 0.0], [0.0, 5.759, 0.0], [0.0, 0.0, 47.799216]], "positions": [[1.430519, 1.448983, 47.798632], [1.430519, 1.448983, 7.778975], [1.430519, 1.448983, 15.558533], [4.328516, 1.449017, 7.780036], [4.328516, 1.449017, 15.559594], [1.430484, 4.309983, 47.798737], [1.430484, 4.309983, 7.77908], [1.430484, 4.309983, 15.558638], [4.328481, 4.310017, 7.780141], [4.328481, 4.310017, 15.559699], [0.000582, 5.758941, 1.94489], [0.000582, 5.758941, 9.724448], [0.000582, 5.758941, 17.504006], [2.879172, 2.87945, 1.94489], [2.879172, 2.87945, 9.724448], [2.879172, 2.87945, 17.504006], [1.430519, 1.448983, 3.890362], [1.430519, 1.448983, 11.66992], [1.430519, 1.448983, 19.449478], [4.328516, 1.449017, 3.889301], [4.328516, 1.449017, 11.668859], [4.328516, 1.449017, 19.448417], [1.430484, 4.309983, 3.890257], [1.430484, 4.309983, 11.669815], [1.430484, 4.309983, 19.449373], [4.328481, 4.310017, 3.889196], [4.328481, 4.310017, 11.668754], [4.328481, 4.310017, 19.448312], [5.758418, 5.9e-05, 5.834669], [5.758418, 5.9e-05, 13.614227], [2.879828, 2.87955, 5.834669], [2.879828, 2.87955, 13.614227], [2.879828, 2.87955, 21.393785], [0.0, 0.0, -0.0], [0.0, 0.0, 7.779558], [0.0, 0.0, 15.559116], [2.8795, 2.8795, 7.779558], [2.8795, 2.8795, 15.559116], [0.0, 0.0, 3.889779], [0.0, 0.0, 11.669337], [0.0, 0.0, 19.448895], [2.8795, 2.8795, 3.889779], [2.8795, 2.8795, 11.669337], [2.8795, 2.8795, 19.448895], [2.879261, 6.8e-05, 1.94489], [2.879261, 6.8e-05, 9.724448], [2.879261, 6.8e-05, 17.504006], [5.757783, 2.879834, 1.94489], [5.757783, 2.879834, 9.724448], [5.757783, 2.879834, 17.504006], [2.879739, 5.758932, 5.834669], [2.879739, 5.758932, 13.614227], [0.001217, 2.879166, 5.834669], [0.001217, 2.879166, 13.614227], [0.001217, 2.879166, 21.393785], [1.300225, 1.57681, 23.131642], [1.300225, 1.57681, 31.256391], [1.300225, 1.57681, 39.381138], [4.179725, 1.30269, 23.7183], [4.179725, 1.30269, 31.843048], [4.179725, 1.30269, 39.967796], [4.179725, 1.30269, 0.293329], [1.579275, 4.45631, 23.131642], [1.579275, 4.45631, 31.256391], [1.579275, 4.45631, 39.381138], [4.458775, 4.18219, 23.7183], [4.458775, 4.18219, 31.843048], [4.458775, 4.18219, 39.967796], [4.458775, 4.18219, 0.293329], [0.369822, 0.029134, 25.456159], [0.369822, 0.029134, 33.580906], [0.369822, 0.029134, 41.705654], [2.509678, 2.908634, 25.456159], [2.509678, 2.908634, 33.580906], [2.509678, 2.908634, 41.705654], [1.300225, 1.57681, 27.780674], [1.300225, 1.57681, 35.905422], [1.300225, 1.57681, 44.03017], [4.179725, 1.30269, 27.194016], [4.179725, 1.30269, 35.318764], [4.179725, 1.30269, 43.443512], [1.579275, 4.45631, 27.780674], [1.579275, 4.45631, 35.905422], [1.579275, 4.45631, 44.03017], [4.458775, 4.18219, 27.194016], [4.458775, 4.18219, 35.318764], [4.458775, 4.18219, 43.443512], [5.389178, 5.729866, 21.393784], [5.389178, 5.729866, 29.518532], [5.389178, 5.729866, 37.64328], [5.389178, 5.729866, 45.768028], [3.249322, 2.850366, 29.518532], [3.249322, 2.850366, 37.64328], [3.249322, 2.850366, 45.768028], [0.0, 0.0, 23.424971], [0.0, 0.0, 31.549719], [0.0, 0.0, 39.674468], [2.8795, 2.8795, 23.424971], [2.8795, 2.8795, 31.549719], [2.8795, 2.8795, 39.674468], [2.8795, 2.8795, 0.0], [0.0, 0.0, 27.487346], [0.0, 0.0, 35.612094], [0.0, 0.0, 43.736842], [2.8795, 2.8795, 27.487346], [2.8795, 2.8795, 35.612094], [2.8795, 2.8795, 43.736842], [2.92934, 5.68951, 25.456159], [2.92934, 5.68951, 33.580906], [2.92934, 5.68951, 41.705654], [5.70916, 2.81001, 25.456159], [5.70916, 2.81001, 33.580906], [5.70916, 2.81001, 41.705654], [2.82966, 0.06949, 21.393784], [2.82966, 0.06949, 29.518532], [2.82966, 0.06949, 37.64328], [2.82966, 0.06949, 45.768028], [0.04984, 2.94899, 29.518532], [0.04984, 2.94899, 37.64328], [0.04984, 2.94899, 45.768028]]}, "structure_after_relaxing_A": {"symbols": ["O", "O", "O", "O", "O", "O", "O", "O", "O", "O", "O", "O", "O", "O", "O", "O", "O", "O", "O", "O", "O", "O", "O", "O", "O", "O", "O", "O", "O", "O", "O", "O", "O", "Ti", "Ti", "Ti", "Ti", "Ti", "Ti", "Ti", "Ti", "Ti", "Ti", "Ti", "Ba", "Ba", "Ba", "Pb", "Pb", "Pb", "Ba", "Ba", "Pb", "Pb", "Pb", "O", "O", "O", "O", "O", "O", "O", "O", "O", "O", "O", "O", "O", "O", "O", "O", "O", "O", "O", "O", "O", "O", "O", "O", "O", "O", "O", "O", "O", "O", "O", "O", "O", "O", "O", "O", "O", "O", "O", "Sn", "Sn", "Sn", "Sn", "Sn", "Sn", "Sn", "Sn", "Sn", "Sn", "Sn", "Sn", "Sn", "Pb", "Pb", "Pb", "Pb", "Pb", "Pb", "Pb", "Pb", "Pb", "Pb", "Pb", "Pb", "Pb"], "cell": [[5.759, 0.0, 0.0], [0.0, 5.759, 0.0], [0.0, 0.0, 47.799216]], "positions": [[1.482396, 1.304635, 47.624907], [1.430519, 1.448983, 7.778975], [1.350683, 1.41733, 15.571232], [4.328516, 1.449017, 7.780036], [4.254633, 1.475706, 15.560166], [1.392873, 4.245652, 47.679301], [1.430484, 4.309983, 7.77908], [1.359653, 4.346375, 15.558956], [4.328481, 4.310017, 7.780141], [4.259557, 4.293932, 15.556831], [0.052483, 5.672696, 1.92394], [0.000582, 5.758941, 9.724448], [-0.032073, 5.765787, 17.512454], [2.709062, 2.851214, 1.982719], [2.879172, 2.87945, 9.724448], [2.72424, 2.888226, 17.507856], [1.383249, 1.384394, 3.930129], [1.430519, 1.448983, 11.66992], [1.324483, 1.427539, 19.467314], [4.267917, 1.431046, 3.879308], [4.328516, 1.449017, 11.668859], [4.242587, 1.470926, 19.414308], [1.325863, 4.324815, 3.911604], [1.430484, 4.309983, 11.669815], [1.359261, 4.355249, 19.478269], [4.238231, 4.262502, 3.862957], [4.328481, 4.310017, 11.668754], [4.251106, 4.317858, 19.439896], [5.734019, -0.052507, 5.848122], [5.758418, 5.9e-05, 13.614227], [2.78415, 2.882008, 5.832245], [2.879828, 2.87955, 13.614227], [2.821326, 2.802507, 21.372197], [-0.053499, 0.104254, -0.061742], [0.0, 0.0, 7.779558], [0.134948, -0.014946, 15.574768], [2.8795, 2.8795, 7.779558], [3.075816, 2.882718, 15.558026], [0.131144, 0.083947, 3.887276], [0.0, 0.0, 11.669337], [0.13753, -0.02705, 19.45577], [3.076027, 2.863825, 3.893309], [2.8795, 2.8795, 11.669337], [3.115708, 2.895621, 19.458028], [2.903733, -0.003015, 1.923826], [2.879261, 6.8e-05, 9.724448], [2.951838, 0.00274, 17.519139], [5.928762, 3.16217, 1.973205], [5.757783, 2.879834, 9.724448], [6.068832, 2.824037, 17.487305], [2.927174, 5.761344, 5.847953], [2.879739, 5.758932, 13.614227], [0.202025, 3.001514, 5.867917], [0.001217, 2.879166, 13.614227], [0.302119, 2.822941, 21.320019], [1.196659, 1.67192, 23.302335], [1.300225, 1.57681, 31.256391], [1.31921, 1.555119, 39.385385], [4.084201, 1.199439, 23.544392], [4.179725, 1.30269, 31.843048], [4.161156, 1.278775, 39.93893], [4.382688, 1.383218, 0.059507], [1.654549, 4.516467, 23.243766], [1.579275, 4.45631, 31.256391], [1.559593, 4.435578, 39.376705], [4.489856, 4.14296, 23.607504], [4.458775, 4.18219, 31.843048], [4.479084, 4.152898, 39.934831], [4.399627, 4.298603, 0.03579], [0.312466, 0.102386, 25.462776], [0.369822, 0.029134, 33.580906], [0.316941, -0.156035, 41.697501], [2.540555, 2.926055, 25.466999], [2.509678, 2.908634, 33.580906], [2.558916, 2.746351, 41.694307], [1.259394, 1.617443, 27.733819], [1.300225, 1.57681, 35.905422], [1.500191, 1.364026, 43.972326], [4.145364, 1.269326, 27.239894], [4.179725, 1.30269, 35.318764], [4.26145, 1.36033, 43.453757], [1.602498, 4.481167, 27.742116], [1.579275, 4.45631, 35.905422], [1.434053, 4.293667, 44.001889], [4.463372, 4.177322, 27.2226], [4.458775, 4.18219, 35.318764], [4.396646, 4.232231, 43.519739], [5.538927, 5.804029, 21.382966], [5.395331, 5.749881, 29.525386], [5.389178, 5.729866, 37.64328], [5.61482, 5.650049, 45.796554], [3.238158, 2.85752, 29.524882], [3.249322, 2.850366, 37.64328], [3.159291, 2.700661, 45.735708], [0.032813, -0.029708, 23.424795], [0.0, 0.0, 31.549719], [-0.003521, 0.014414, 39.666168], [2.895671, 2.873652, 23.435888], [2.8795, 2.8795, 31.549719], [2.879899, 2.89478, 39.662417], [2.9155, 2.883207, -0.05821], [-0.011559, -0.01078, 27.49818], [0.0, 0.0, 35.612094], [-0.001094, 0.021732, 43.730311], [2.900298, 2.873446, 27.498837], [2.8795, 2.8795, 35.612094], [2.869004, 2.893119, 43.72019], [2.920579, 5.625064, 25.450595], [2.92934, 5.68951, 33.580906], [2.92071, 5.920834, 41.726243], [5.822696, 2.716336, 25.440943], [5.70916, 2.81001, 33.580906], [5.702404, 3.043404, 41.724054], [3.088625, 0.074889, 21.394804], [2.848419, 0.054865, 29.509486], [2.82966, 0.06949, 37.64328], [2.721258, 0.167886, 45.737846], [0.053849, 2.927516, 29.518301], [0.04984, 2.94899, 37.64328], [-0.00464, 3.163737, 45.862789]]}}, "run_times": ["r²SCAN relaxation of a strained layer in the DFT code, 4 runs (20 atoms): 23 to 63 s each on 16 vCPUs (AMD EPYC).", "r²SCAN bands and permittivity of a strained layer in the DFT code, 2 runs (20 atoms): 135 to 158 s each on 16 vCPUs (AMD EPYC).", "r²SCAN, HSE06, dielectric-dependent hybrid and spin–orbit levels of a strained layer in the DFT code, 2 runs (20 atoms): 162 to 240 s each on 16 vCPUs (AMD EPYC, Intel Xeon).", "r²SCAN relaxation of the superlattice (120 atoms): 342 s on 16 vCPUs (AMD EPYC)."]}